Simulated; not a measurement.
{"formula": "Ti2InC", "space_group": "P6_3/mmc", "property": "the elastic constants, and the bulk, shear and Young's moduli", "method": {"name": "small strains, starting from the crystal as relaxed in AM05", "program": "VASP 6.6.1", "run_in": "AM05", "as_run": ["VASP strained the relaxed crystal, in AM05."], "in_general": "The cell is strained slightly along each independent direction, its atoms are relaxed, and the elastic constants are read from the stresses, in the ground state's own method and magnetic order. The moduli are Hill's means for a dense polycrystal at 0 K. They say how a perfect crystal gives at first, and nothing of when it yields or breaks. Our DFT code, VASP or ABINIT gives the forces and stresses, and our own scripts fit the constants to them. Outside our DFT code they also relax the atoms, and they correct VASP's stress for its cutoff."}, "notes": ["VASP strained the relaxed crystal, in AM05."], "values": {"bulk_modulus_in_GPa": 139, "shear_modulus_in_GPa": 106, "Young's_modulus_in_GPa": 254}, "structure": {"cell": {"a": 3.104, "c": 14.039}, "sites": [["Ti", "4f", "1/3", "2/3", 0.5786], ["In", "2c", "1/3", "2/3", 0.25], ["C", "2a", 0, 0, 0]], "relaxed_in": "AM05", "starting_structure": "a calculated one from the Materials Project"}, "notes_on_the_results": {"notes": ["Elastic constants in GPa (atoms relaxed under strains of about 2%, x along a and y in the plane of a and b): C₁₁ = 306, C₁₂ = 72.1, C₁₃ = 59.4, C₃₃ = 264, C₄₄ = 94.6.", "A polycrystal, by Hill's mean: bulk modulus 139 GPa, shear modulus 106 GPa, Young's modulus 254 GPa, Poisson's ratio 0.20."]}, "run_times": {"this_calculation": ["The learned potential PET-OMat, finite-difference Hessian to precondition DFT's relaxation, 4 runs (8 atoms): 9 to 10 s each on 4 vCPUs (AMD EPYC), summing to 38 s.", "VASP, AM05 relaxation in a fixed cell for the elastic constants, 4 runs (8 atoms, 2,420 k-points): from 3.5 min (2 steps) to 65 min (3 steps) on 16 vCPUs, summing to 2.1 h.", "Together these used 34 vCPU-hours."]}}